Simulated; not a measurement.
{"formula": "Cs2KCoF6", "space_group": "Immm", "property": "electronic permittivity and Born charges", "method": {"name": "HSE06 perturbation theory, with the ions held, on the structure from r²SCAN+U (U = 2.3 eV on Co), in its magnetic order and averaged over that order's domains", "program": "dft", "known_error": "In our tests of HSE06 on 15 magnetic insulators, beside four in which it gave no value or didn't finish, the electronic permittivity was typically 6% from the measured one, and no crystal's mean error was much over 10%, except in two compounds of Eu, whose values were 20 and 51% too high."}, "notes": ["The indices and the reflectance, at normal incidence, hold well below the gap and above the vibrations, and the polarisability is by Clausius and Mossotti's relation. A single permittivity is a mean over directions, and the single index and the reflectance follow from the mean electronic permittivity. The principal indices are listed lowest first, and the birefringence is their spread.", "Tensors have x along a and y in the plane of a and b, and a Born tensor is that of the atom at its site's listed position, with a row for each direction of the field. An element's sites are numbered in the structure's order.", "The structure's stability wasn't tested in HSE06.", "The remaining notes are on the crystal's structure and ground state.", "In our tests on five chlorides and bromides, the gap in r²SCAN with a U was up to 1.5 eV too narrow. We have tested no fluoride, whose gap may be several eV too narrow.", "r²SCAN+U can choose the wrong magnetic order, or give one to a crystal that really has none.", "With a U, an order of the d orbitals can distort a crystal far more than it really does."], "caution": "The crystal's structure or ground state is in some doubt; see the notes after the results.", "values": {"electronic_permittivity": 2.3, "refractive_index": 1.52, "principal_refractive_indices": [1.512, 1.52, 1.521], "birefringence": 0.009, "reflectance_below_the_gap": 0.042, "electronic_polarisability_Å3_per_formula_unit": 13.2, "electronic_permittivity_tensor": [[2.31, 0, 0], [0, 2.31, 0], [0, 0, 2.29]], "born_charges_e": [{"site": "Cs", "mean": 1.33, "tensor": [[1.35, 0, 0], [0, 1.33, 0], [0, 0, 1.32]]}, {"site": "K", "mean": 1.32, "tensor": [[1.33, 0, 0], [0, 1.32, 0], [0, 0, 1.32]]}, {"site": "Co", "mean": 3.06, "tensor": [[3.16, 0, 0], [0, 3.1, 0], [0, 0, 2.93]]}, {"site": "F1", "mean": -1.17, "tensor": [[-0.93, 0, 0], [0, -0.96, 0], [0, 0, -1.63]]}, {"site": "F2", "mean": -1.18, "tensor": [[-1.33, 0.38, 0], [0.39, -1.29, 0], [0, 0, -0.91]]}]}, "structure": {"cell": {"a": 6.325, "b": 6.371, "c": 9.047}, "sites": [["Cs", "4i", 0, 0, 0.2508], ["K", "2b", 0, 0.5, 0.5], ["Co", "2d", 0.5, 0, 0.5], ["F", "4j", 0.5, 0, 0.2841], ["F", "8n", 0.211, 0.2843, 0]], "relaxed_in": "r²SCAN+U (U = 2.3 eV on Co)", "starting_structure": "a calculated one from the Materials Project"}, "ground_state": {"method": "r²SCAN+U", "program": "dft", "energy_above_hull_meV_per_atom": 0, "magnetic_order": "antiferromagnetic", "kind_of_order_is_decided_in_this_method": false}, "notes_on_the_results": {"notes": ["The remaining notes are on the crystal's structure and ground state.", "The crystal's structure is within 0.1 Å of space group Fm-3m.", "The crystal's relaxation began in space group Fm-3m with 10 atoms in the primitive cell, and didn't keep that symmetry.", "The magnetic order is undecided, since the lowest states are too close to rank with confidence."]}, "run_times": {"this_property": ["HSE06 single point (20 atoms, 15 k-points, spin-polarised): 5.8 min on 16 vCPUs (Intel Xeon).", "HSE06 DFPT permittivity and Born charges with their ground state (20 atoms, 15 k-points, further k-points of its own for the field's response, spin-polarised): 11 min on 32 vCPUs (Intel Xeon).", "Together these used 7.3 vCPU-hours."]}}